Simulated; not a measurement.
{"formula": "OsSeS", "space_group": "P2_1/c", "property": "orbital make-up of the electronic states", "method": {"name": "r²SCAN, with Löwdin's projections of the states", "program": "our DFT code", "known_error": "In our tests on 61 crystals, our DFT code and VASP agreed within 0.05 eV on a centre and 1 point on a share nine times in ten, but another choice of orbitals often changes a share by 10 to 60% of itself, and typically moves a centre by 0.1 eV, or by 0.3 for an early metal's d and 0.7 for a metal's p."}, "notes": ["Our DFT code projects the states on free atoms' orbitals, made orthogonal by Löwdin's method, and our own script averages over energy, so counts and shares are approximate.", "A shell's centre is the mean energy of the middle 80% of its filled states, over all its element's atoms, and its marks are the means around their 10% and 90% points. Its count includes its share of the bonds, so a formally empty shell has one too.", "Energies are from the valence-band top, and states are counted down to −12 eV, or −17 for Se 4p and S 3p. A shell may have gaps between its marks, so its centre is a mean and needn't be a level. Weight in a distant band can pull a mark far out, and the centre too.", "The shares of the highest filled and the lowest empty state are means over any states that are degenerate with them. Those within 0.3 eV can differ, since a flatter band nearby can outweigh that state.", "The rest of the states lies in shells that aren't named, such as most elements' outer s, or in no orbital, as between the atoms. Most metals' empty p shells aren't projected on, so their neighbours' counts and shares take in part of that weight.", "These states are calculated without spin–orbit coupling, which would split Os 5d and Se 4p."], "caution": "The crystal's structure or ground state is in some doubt; see the notes after the results.", "structure": {"cell": {"a": 6.018, "b": 5.819, "c": 6.01, "beta": 103.84}, "sites": [["Os", "4e", 0.2391, 0.0096, 0.2462], ["Se", "4e", 0.3523, 0.626, 0.147], ["S", "4e", 0.1402, 0.1252, 0.858]], "relaxed_in": "r²SCAN", "starting_structure": "a calculated one from the Alexandria database"}, "values": {"filled_shells": {"Os 5d": {"electrons_per_atom": 6.9, "centre_eV": -2.47, "lower_mark_eV": -6.1, "upper_mark_eV": -0.6}, "Se 4p": {"electrons_per_atom": 4.1, "centre_eV": -4.57, "lower_mark_eV": -7.4, "upper_mark_eV": -1.6}, "S 3p": {"electrons_per_atom": 4.2, "centre_eV": -5.03, "lower_mark_eV": -7.3, "upper_mark_eV": -1.9}}, "shares_within_0.3_eV_of_the_valence_band_top_percent": {"Os 5d": 67, "S 3p": 14, "Se 4p": 13, "the rest": 5}, "shares_within_0.3_eV_of_the_conduction_band_bottom_percent": {"Se 4p": 41, "S 3p": 35, "Os 5d": 16, "the rest": 8}, "shares_of_the_highest_filled_state_percent": {"Os 5d": 71, "S 3p": 12, "Se 4p": 11, "the rest": 6}, "shares_of_the_lowest_empty_state_percent": {"Se 4p": 48, "S 3p": 42, "Os 5d": 3, "the rest": 7}}, "ground_state": {"method": "r²SCAN", "program": "our DFT code", "energy_above_hull_meV_per_atom": 31, "magnetic_order": "none"}, "notes_on_the_results": {"notes": ["The remaining notes are on the crystal's structure and ground state.", "In r²SCAN, a gap as narrow as this crystal's is often half the real one, or less."]}, "run_times": {"this_property": ["Our DFT code, r²SCAN single point with density of states (12 atoms, 5×5×5 k-mesh, 10×10×10 k-mesh for the density of states): 46 s on 16 vCPUs (Intel Xeon)."]}}